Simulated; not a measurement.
{"formula": "Na2SrMg(PO4)2", "space_group": "C2/c", "property": "relaxed structure and formation energy", "method": {"name": "r²SCAN", "program": "dft", "known_error": "On oxides and halides in our tests, it missed measured formation enthalpies by 0.07 eV per atom and volumes by 1% on average. Its competing phases and elements may have used any of our builds. Put on one zero, their energies agreed within 0.13 meV per atom in nine of ten, but about one magnetic run in fifty ended in another state."}, "notes": ["A learned potential took the relaxation's first steps, and DFT finished it. No distortion of lower symmetry was looked for, except any that an order of spins or orbitals brings, so the crystal may be unstable against one.", "The hull is built from a list of measured and predicted phases of these elements, in the same method. Most of those were relaxed by a learned potential and then loosely by DFT, which in a few left the potential's cell as it was.", "A label such as O1 counts that element's sites, in the structure's order.", "The gap in r²SCAN is typically 20 to 30% too narrow, by our tests."], "structure": {"cell": {"a": 9.068, "b": 5.297, "c": 13.475, "beta": 89.94}, "sites": [["Na", "8f", 0.1674, 0.4767, 0.4111], ["Sr", "4e", 0, 0.9408, 0.25], ["Mg", "4a", 0, 0, 0], ["P", "8f", 0.1672, 0.4798, 0.1328], ["O", "8f", 0.0711, 0.2464, 0.1093], ["O", "8f", 0.1012, 0.2878, 0.5788], ["O", "8f", 0.1726, 0.4674, 0.7437], ["O", "8f", 0.1764, 0.065, 0.909]], "relaxed_in": "r²SCAN", "before_relaxation": {"source": "a calculated one from the Open Quantum Materials Database", "space_group": "C2/c", "cell": {"a": 9.045, "b": 5.278, "c": 13.4, "beta": 90.09}, "sites": [["Na", "8f", 0.1689, 0.4751, 0.4125], ["Sr", "4e", 0, 0.9383, 0.25], ["Mg", "4a", 0, 0, 0], ["P", "8f", 0.1666, 0.4784, 0.1334], ["O", "8f", 0.071, 0.2413, 0.1103], ["O", "8f", 0.0978, 0.2893, 0.5788], ["O", "8f", 0.1735, 0.4677, 0.7454], ["O", "8f", 0.1766, 0.0634, 0.9101]]}}, "values": {"formation_energy_eV_per_atom": -2.809, "energy_above_hull_meV_per_atom": 0, "cohesive_energy_eV_per_atom": 5.32, "band_gap_eV": 6.07, "gap_is_direct": true, "least_direct_gap_eV": 6.07, "density_g_per_cm3": 3.57, "volume_Å3_per_atom": 11.56, "magnetic_order": "none", "dimensions_of_bonding": 3, "is_polar": false, "nearest_neighbours_Å": {"P–O": 1.52, "Mg–O": 2.04, "Na–O": 2.27, "Sr–O": 2.57}, "neighbours": {"Na": "9 O at 2.27 to 2.87 Å [1 more O at 3.17 Å]", "Sr": "10 O at 2.57 to 3.01 Å [2 more O at 3.50 Å]", "Mg": "6 O (2 at 2.04 and 4 at 2.07 Å) [MgO₆ octahedron, angles 85 to 95°]", "P": "4 O (1 at 1.52, 1 at 1.54 and 2 at 1.55 Å)", "O1": "1 P at 1.55 Å, 1 Mg at 2.07 Å, 2 Na at 2.50 and 2.78 Å and 1 Sr at 2.57 Å", "O2": "1 P at 1.55 Å, 1 Mg at 2.07 Å, 3 Na (1 at 2.53, 1 at 2.54 and 1 at 2.74 Å) and 1 Sr at 2.76 Å", "O3": "1 P at 1.52 Å, 1 Na at 2.27 Å and 2 Sr at 2.67 and 3.01 Å", "O4": "1 P at 1.54 Å, 1 Mg at 2.04 Å, 3 Na (1 at 2.43, 1 at 2.85 and 1 at 2.87 Å) and 1 Sr at 2.68 Å"}, "shortest_distances_of_other_pairs_Å": {"Na–P": 3.0, "Na–Mg": 3.18, "Sr–P": 3.28, "Sr–Mg": 3.38, "Na–Sr": 3.61, "Na–Na": 3.71}, "lowest_mixture_of_other_formulas": [{"formula": "NaMgPO4", "space_group": "P2_12_12_1", "share_of_atoms": 0.5, "formation_energy_eV_per_atom": -2.704, "structure_is_from": "the Materials Project"}, {"formula": "NaSrPO4", "space_group": "P2_1/c", "share_of_atoms": 0.5, "formation_energy_eV_per_atom": -2.864, "structure_is_by_analogy": true}], "energy_above_that_mixture_meV_per_atom": -25}, "measured": ["Measured on Na2SrMgP2O8 (P21/c): volume 11.61 Å³/atom (diffraction)."], "notes_on_the_results": {"notes": ["Through its 9 O, Na shares faces with 1 Na, 2 Sr and 2 Mg, edges with 2 Na, 1 Sr, 1 Mg and 4 P, and corners with 6 Na, 2 Sr and 1 P. Through its 10 O, Sr shares faces with 4 Na and 2 Mg, edges with 2 Na and 4 P, and corners with 4 Na, 4 Sr and 2 P. Through its 6 O, Mg shares faces with 4 Na and 2 Sr, edges with 2 Na, and corners with 6 P. Through its 4 O, P shares edges with 4 Na and 2 Sr, and corners with 1 Na, 1 Sr and 3 Mg.", "The formation energy is relative to bcc Na, fcc Sr (ferromagnetic in r²SCAN, unlike the real metal; the moments lower that metal by about 8 meV per Sr atom), hcp Mg, black P (measured enthalpies usually start from red P or else from white P, which lies higher) and O₂ molecules.", "Another structure of this formula, one from the Materials Project in space group P2_1/c, is level with the crystal, and has nearly the same volume.", "No moments survive from a start with parallel spins.", "The band gap is direct, at Γ."]}, "run_times": {"relaxation_and_ground_state": ["The learned potential PET-MAD, first guess at the structure, which DFT may not use (28 atoms): 16 s on 4 vCPUs (AMD EPYC).", "r²SCAN single point, 2 runs (28 atoms): 9 s (120 k-points) and 10 s (32 k-points, spin-polarised) on 16 vCPUs (AMD EPYC).", "r²SCAN relaxation (28 atoms, 32 k-points, 6 steps): 16 s on 16 vCPUs (AMD EPYC).", "r²SCAN single point with band energies, 2 runs (28 atoms, 32 k-points): 9 s (bands at 39 k-points) and 13 s (bands at 81 k-points) on 16 vCPUs (AMD EPYC).", "Together these used 16 vCPU-minutes."]}}